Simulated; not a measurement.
{"material": "amorphous SiO₂/largely crystalline HfO₂ with an oxide layer of 50% In and 50% La, at 10.9×10¹⁴ cations/cm²", "family": "thinner and thicker dipole layers between amorphous silica and largely crystalline hafnia", "design": {"dopant": "In", "codopant": "La", "share": 50, "cations": 12}, "added_cations_1e14_per_cm2": {"In": 5.44, "La": 5.44}, "method": "Learned potentials made this structure. NEP89 quenched the two films, and PET-MAD relaxed them, and then, with every mass set to 25 u, melted the middle of the stack at 5000 K, held it at 3200 K for 4.5 ps, cooled it to 1400 K in 9 ps and then to 100 K, and relaxed it. r²SCAN at 500 eV (PAW, Γ point, dipole correction) then relaxed it for up to 12 steps, towards 0.12 eV/Å. Atoms tagged 0 stayed where the potentials put them, and those tagged 2 moved as one body. The undoped stacks' and crystalline oxides' values were calculated beforehand in the DFT code, with the same PAW files. A threshold shift is the vacuum step of a blank, which is the same stack with a layer of HfO₂, less this stack's. The blank's layer has as many cations as this one. What HSE06 adds to the blank is taken from a blank with eight. No cell was tested for whether bonds still join the silica to the hafnia.", "check_against_measurements": "At this dose the method failed its check. With La, Al and Y, mean shifts from the blank were 0.37 V off, where predicting no shift gives 0.29, though the three came out in the measured order. From the stack with no layer, which wasn't the check's zero, they were 0.20 V off. The measured values were interpolated or scaled from other doses, and the other elements and quantities are unchecked at this one. No measured shift was compared for In. Measured with La alone, in other stacks: −55 mV for each 10¹⁴/cm² (Suarez-Segovia et al., IEEE Electron Device Letters), and −0.35 V from a cap of unknown dose (Sato et al., VLSI Symposium 2008).", "limits": "There is no silicon channel, gate metal or fixed charge, and the layer was put at the interface by hand. The potentials have no explicit long-range electrostatics. PET-MAD's energies favour large dipoles more than r²SCAN's do, so it probably exaggerates differences between layers. The slab's free faces can set its gap. The melt's height is fixed by an assumed volume for each oxide, which the added thickness mostly repeats.", "note": "This is one small glass. Its step scatters from glass to glass by 0.6 to 1.2 V, depending on the layer, so only the mean of many is a prediction. A state's shares are as the DFT code divides it among the atoms, and another division would give other shares.", "zero_of_the_shifts": "The blank only adds HfO₂ to HfO₂, which should shift nothing, yet its vacuum step lies 0.41 ± 0.05 V from that of the stack with no layer, for an unknown cause. So the zero of these shifts is unsure by about that much, and those from the blank were mostly more negative than the measured ones.", "threshold_shift_of_all_cells_V": {"mean": -0.712, "standard_error": 0.066, "cells": 126, "mean_from_the_stack_with_no_layer": -0.309}, "r2SCAN": {"vacuum_step_hafnia_less_silica_eV": -1.053, "slab_gap_eV": 3.561, "highest_filled_state_shares": {"O": 0.95, "Si": 0.0, "Hf": 0.04, "In": 0.01, "La": 0.0}, "lowest_empty_state_shares": {"O": 0.59, "Si": 0.02, "Hf": 0.04, "In": 0.31, "La": 0.05}, "threshold_shift_V": -0.971, "largest_force_left_eV_per_angstrom": 0.091, "dopants": {"In": {"effective_coordination_number": 4.63, "oxygen_bond_angstrom": 2.113, "share_of_its_oxygens_on_Si": 0.32, "share_of_its_oxygens_on_Hf": 0.36}, "La": {"effective_coordination_number": 6.38, "oxygen_bond_angstrom": 2.492, "share_of_its_oxygens_on_Si": 0.52, "share_of_its_oxygens_on_Hf": 0.34}}, "Si_O_Si_bridges": 40, "oxygens_on_one_Si": 16, "O_O_bonds": 0}, "structure_from_the_learned_potentials": {"cell_angstrom": [10.5, 10.5, 31.0], "elements": "O Si Si Si O O O Si O O O O O O O Si O O Si Si O O Si O O Si O O Si O Si O Si O Si O O O Si O O O O O Si Si O O O Si O O O O Si O O Si O O O O O Si O Si O Si Si Si O O O O O Hf O Hf O O Hf Hf Hf Hf Hf O O O Hf O O O O Hf O Hf O O O O O O O O O O O O O Hf O Hf Hf O Hf Hf O O O O Hf Hf O O O Hf O O Hf O Hf Hf Hf O O O Hf O O O O Hf O O O O O O O In O In La O O La O O O In In La La O O In In O La O La O O O", "tags": "111010100110101011000100100011101000011111101111011010101000010100111010111121111111212121222221221212221222122122211111211122211122221122122121111111111111111111111111111111", "positions_angstrom": [[1.814, 4.764, 15.676], [6.136, 9.954, 10.342], [3.008, 6.374, 11.095], [6.634, 8.382, 7.661], [4.846, 1.871, 13.794], [3.826, 2.789, 8.976], [10.115, 0.479, 12.017], [9.465, 2.589, 8.429], [0.504, 2.255, 7.965], [0.021, 5.557, 13.311], [1.935, 7.08, 10.09], [0.215, 10.23, 7.922], [7.106, 10.411, 11.52], [9.564, 5.928, 6.241], [5.355, 0.796, 9.824], [0.152, 10.073, 6.287], [0.414, 3.184, 11.806], [6.468, 5.422, 11.867], [8.408, 1.641, 5.992], [4.251, 2.934, 7.436], [5.741, 6.997, 7.663], [3.46, 7.431, 12.296], [5.97, 5.375, 7.584], [7.142, 5.053, 6.52], [5.722, 8.421, 13.507], [5.689, 0.572, 6.254], [8.088, 7.968, 7.118], [10.138, 7.206, 8.552], [0.024, 1.759, 11.066], [0.925, 2.949, 17.207], [5.743, 4.889, 10.536], [8.391, 1.663, 7.627], [4.54, 2.112, 10.284], [6.766, 9.087, 9.103], [2.854, 0.858, 6.3], [1.548, 0.157, 5.628], [4.211, 0.313, 5.584], [1.206, 1.065, 10.147], [0.276, 7.104, 10.043], [10.118, 3.207, 14.895], [5.42, 3.322, 10.957], [7.045, 7.08, 15.94], [2.192, 5.224, 11.967], [4.683, 4.481, 7.137], [10.162, 9.328, 12.285], [4.539, 8.685, 12.424], [4.294, 5.71, 10.378], [9.354, 2.213, 10.012], [3.076, 2.492, 6.375], [8.489, 2.968, 15.045], [10.391, 5.647, 10.706], [6.43, 4.784, 9.02], [10.242, 8.371, 10.948], [9.149, 4.119, 8.032], [0.449, 4.004, 16.066], [2.651, 0.53, 7.91], [5.022, 8.895, 10.913], [9.586, 7.378, 7.018], [9.504, 0.503, 5.593], [8.792, 3.213, 5.593], [6.974, 1.133, 5.403], [3.532, 1.721, 11.496], [6.045, 9.573, 6.748], [3.589, 1.152, 13.023], [5.433, 1.809, 7.291], [8.686, 4.574, 6.538], [3.778, 10.018, 12.958], [10.17, 6.585, 17.263], [0.559, 4.825, 11.969], [1.196, 0.878, 8.544], [10.258, 0.261, 15.74], [10.424, 8.464, 6.121], [8.48, 5.049, 21.773], [3.025, 5.182, 19.695], [1.485, 2.541, 21.848], [8.54, 6.492, 20.289], [10.208, 1.194, 23.782], [3.18, 3.957, 21.424], [4.973, 7.784, 21.857], [4.954, 5.098, 21.382], [10.134, 1.314, 17.31], [10.209, 3.85, 21.43], [10.22, 9.085, 21.561], [6.611, 9.125, 21.434], [6.708, 4.973, 25.17], [3.227, 7.708, 19.906], [4.96, 8.925, 25.534], [4.944, 2.646, 21.935], [4.96, 7.557, 24.064], [9.84, 5.026, 16.747], [3.204, 3.722, 23.584], [6.708, 6.44, 23.776], [10.212, 3.722, 23.587], [10.208, 4.971, 25.173], [3.206, 1.193, 23.779], [8.245, 1.281, 20.135], [4.955, 3.676, 25.535], [1.461, 8.921, 25.536], [3.208, 2.598, 19.82], [10.207, 6.441, 23.78], [3.345, 10.44, 19.77], [1.46, 3.675, 25.547], [1.457, 0.864, 25.597], [8.458, 0.868, 25.596], [2.724, 8.99, 15.778], [8.454, 6.119, 25.594], [6.715, 3.72, 23.587], [4.959, 0.866, 25.589], [5.423, 3.577, 16.114], [4.959, 2.307, 24.063], [6.716, 8.97, 23.581], [1.616, 1.297, 20.066], [1.458, 7.556, 24.061], [1.457, 6.118, 25.594], [8.459, 7.558, 24.062], [1.42, 6.493, 20.118], [6.684, 2.596, 19.862], [10.239, 7.346, 15.81], [8.435, 2.536, 21.864], [1.511, 7.796, 21.916], [10.208, 10.218, 25.167], [3.283, 9.077, 21.422], [1.269, 0.463, 18.242], [10.192, 2.206, 19.894], [3.21, 6.442, 23.78], [6.71, 10.222, 25.166], [10.21, 8.971, 23.58], [8.771, 6.893, 18.102], [6.721, 3.961, 21.426], [8.4, 7.79, 21.933], [1.457, 2.309, 24.07], [8.46, 2.311, 24.068], [3.207, 10.218, 25.166], [8.463, 3.676, 25.545], [4.101, 1.38, 17.261], [5.002, 5.626, 18.03], [3.207, 4.97, 25.171], [6.712, 1.192, 23.776], [8.369, 2.559, 16.645], [4.96, 6.118, 25.597], [8.462, 8.925, 25.537], [4.912, 6.437, 19.857], [3.207, 8.97, 23.579], [7.727, 1.921, 14.09], [8.841, 8.962, 13.192], [1.326, 10.296, 21.341], [4.212, 6.167, 14.797], [2.24, 1.397, 13.841], [6.706, 7.786, 19.846], [1.431, 10.267, 14.73], [6.594, 10.46, 19.782], [5.569, 1.503, 15.813], [7.305, 9.014, 17.739], [6.568, 10.212, 15.527], [10.214, 7.836, 20.068], [7.112, 4.918, 17.292], [0.925, 8.908, 13.227], [1.068, 6.652, 18.054], [4.942, 10.274, 21.788], [4.96, 1.282, 20.263], [3.257, 9.977, 17.644], [3.41, 3.906, 17.53], [1.956, 6.822, 14.528], [10.16, 5.222, 19.914], [4.996, 8.769, 17.442], [5.114, 7.919, 15.531], [7.306, 10.389, 13.552], [8.816, 0.317, 18.434], [8.569, 6.745, 14.187], [6.966, 5.259, 19.756], [5.476, 4.329, 13.79], [1.439, 5.063, 21.666], [8.571, 10.28, 21.42], [7.735, 4.436, 14.784]]}, "structure_after_r2SCAN": {"cell_angstrom": [10.5, 10.5, 31.0], "elements": "O Si Si Si O O O Si O O O O O O O Si O O Si Si O O Si O O Si O O Si O Si O Si O Si O O O Si O O O O O Si Si O O O Si O O O O Si O O Si O O O O O Si O Si O Si Si Si O O O O O Hf O Hf O O Hf Hf Hf Hf Hf O O O Hf O O O O Hf O Hf O O O O O O O O O O O O O Hf O Hf Hf O Hf Hf O O O O Hf Hf O O O Hf O O Hf O Hf Hf Hf O O O Hf O O O O Hf O O O O O O O In O In La O O La O O O In In La La O O In In O La O La O O O", "tags": "111010100110101011000100100011101000011111101111011010101000010100111010111121111111212121222221221212221222122122211111211122211122221122122121111111111111111111111111111111", "positions_angstrom": [[1.72, 4.378, 15.249], [6.025, 9.882, 10.3], [2.975, 6.214, 11.012], [6.634, 8.382, 7.661], [4.878, 1.417, 13.757], [3.826, 2.789, 8.976], [10.053, 0.284, 11.922], [9.465, 2.589, 8.429], [0.504, 2.255, 7.965], [-0.084, 5.338, 13.117], [1.946, 6.905, 9.963], [0.215, 10.23, 7.922], [6.996, 10.334, 11.452], [9.564, 5.928, 6.241], [5.21, 0.72, 9.816], [0.152, 10.073, 6.287], [0.411, 3.004, 11.748], [6.554, 5.365, 11.832], [8.408, 1.641, 5.992], [4.251, 2.934, 7.436], [5.741, 6.997, 7.663], [3.335, 7.295, 12.193], [5.97, 5.375, 7.584], [7.142, 5.053, 6.52], [5.511, 8.332, 13.408], [5.689, 0.572, 6.254], [8.088, 7.968, 7.118], [10.138, 7.206, 8.552], [-0.027, 1.597, 11.031], [0.821, 2.577, 16.791], [5.784, 4.84, 10.524], [8.391, 1.663, 7.627], [4.502, 2.083, 10.287], [6.766, 9.087, 9.103], [2.854, 0.858, 6.3], [1.548, 0.157, 5.628], [4.211, 0.313, 5.584], [1.209, 0.978, 10.142], [0.299, 6.945, 9.974], [10.011, 2.818, 14.495], [5.477, 3.256, 10.923], [6.949, 6.646, 15.501], [2.149, 5.047, 11.831], [4.683, 4.481, 7.137], [10.095, 9.129, 12.17], [4.371, 8.573, 12.288], [4.314, 5.596, 10.374], [9.332, 2.128, 9.984], [3.076, 2.492, 6.375], [8.39, 2.65, 14.661], [10.39, 5.454, 10.539], [6.43, 4.784, 9.02], [10.234, 8.182, 10.853], [9.149, 4.119, 8.032], [0.364, 3.617, 15.638], [2.651, 0.53, 7.91], [4.933, 8.768, 10.799], [9.586, 7.378, 7.018], [9.504, 0.503, 5.593], [8.792, 3.213, 5.593], [6.974, 1.133, 5.403], [3.513, 1.81, 11.553], [6.045, 9.573, 6.748], [3.525, 0.982, 12.974], [5.433, 1.809, 7.291], [8.686, 4.574, 6.538], [3.499, 9.878, 12.678], [10.05, 6.167, 16.822], [0.531, 4.628, 11.812], [1.196, 0.878, 8.544], [10.044, -0.036, 15.285], [10.424, 8.464, 6.121], [8.382, 4.514, 21.275], [2.968, 4.76, 19.236], [1.368, 2.013, 21.356], [8.438, 5.994, 19.834], [10.101, 0.632, 23.26], [3.089, 3.449, 20.93], [4.857, 7.265, 21.344], [4.851, 4.58, 20.922], [10.018, 0.949, 16.898], [10.111, 3.345, 20.921], [10.11, 8.582, 21.059], [6.503, 8.653, 20.937], [6.601, 4.411, 24.649], [3.114, 7.281, 19.399], [4.852, 8.363, 25.013], [4.84, 2.091, 21.361], [4.852, 6.995, 23.543], [9.738, 4.62, 16.3], [3.096, 3.161, 23.063], [6.6, 5.879, 23.254], [10.104, 3.16, 23.066], [10.1, 4.41, 24.652], [3.098, 0.631, 23.258], [8.149, 0.786, 19.675], [4.848, 3.114, 25.013], [1.353, 8.36, 25.015], [3.01, 2.182, 19.298], [10.1, 5.879, 23.258], [3.171, 9.998, 19.334], [1.353, 3.113, 25.025], [1.35, 0.302, 25.075], [8.35, 0.306, 25.074], [2.622, 8.657, 15.468], [8.347, 5.558, 25.072], [6.608, 3.158, 23.066], [4.852, 0.304, 25.067], [5.313, 3.215, 15.848], [4.851, 1.745, 23.542], [6.608, 8.408, 23.06], [1.494, 0.828, 19.581], [1.35, 6.994, 23.54], [1.349, 5.556, 25.072], [8.351, 6.997, 23.541], [1.316, 6.016, 19.643], [6.647, 2.139, 19.319], [10.066, 7.022, 15.445], [8.337, 2.005, 21.372], [1.392, 7.27, 21.406], [10.101, 9.657, 24.646], [3.162, 8.611, 20.928], [1.209, 0.076, 17.684], [10.083, 1.748, 19.375], [3.102, 5.88, 23.258], [6.603, 9.66, 24.645], [10.103, 8.409, 23.059], [8.66, 6.416, 17.685], [6.604, 3.44, 20.922], [8.32, 7.263, 21.443], [1.35, 1.747, 23.549], [8.353, 1.749, 23.547], [3.1, 9.656, 24.644], [8.356, 3.114, 25.024], [4.367, 0.9, 17.276], [4.896, 5.356, 17.544], [3.1, 4.409, 24.65], [6.604, 0.631, 23.255], [8.188, 2.196, 16.248], [4.852, 5.556, 25.075], [8.354, 8.363, 25.016], [4.818, 6.006, 19.443], [3.1, 8.408, 23.058], [7.625, 1.661, 13.683], [8.736, 8.685, 12.948], [1.19, 9.793, 20.835], [4.066, 5.682, 14.481], [2.227, 1.278, 13.866], [6.624, 7.312, 19.387], [1.37, 10.052, 14.536], [6.531, 9.993, 19.285], [5.765, 1.184, 15.773], [7.299, 8.57, 17.301], [6.78, 9.956, 15.422], [10.11, 7.352, 19.558], [7.043, 4.56, 16.906], [0.854, 8.692, 13.08], [0.988, 6.183, 17.564], [4.839, 9.771, 21.209], [4.857, 0.826, 19.542], [3.246, 9.542, 17.274], [3.274, 3.64, 17.105], [1.766, 6.57, 14.329], [10.068, 4.738, 19.427], [4.954, 8.346, 17.059], [4.972, 7.342, 15.273], [7.266, 10.115, 13.424], [8.789, -0.155, 17.998], [8.311, 6.389, 13.651], [6.822, 4.802, 19.315], [5.344, 3.886, 13.56], [1.341, 4.543, 21.159], [8.455, 9.757, 20.938], [7.63, 4.104, 14.435]]}, "run_times": ["melt and quench of 2 cells with the learned potential PET-MAD, 64 runs (174 atoms): 2,218 to 4,965 s each on 4 vCPUs (AMD EPYC, Intel Xeon).", "r²SCAN relaxation, 128 runs (174 atoms): 149 to 1,180 s each on 16 vCPUs (AMD EPYC, Intel Xeon).", "HSE06 single point, 4 runs (174 atoms): 470 to 795 s each on 16 vCPUs (AMD EPYC, Intel Xeon)."]}